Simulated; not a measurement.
{"title": "HCl turning OH into H₂O, with H₂O as the proton's relay, on hydroxylated monoclinic ZrO₂(-111), with 2.3 terminal OH, 2.3 bridging OH and 2.3 H₂O per nm²", "sort": "an anion's removal by an acid", "process": "chemical etching, by neutral molecules or atoms in a vacuum, with no ions, light or solvent", "equation": "*Zr + *OH + HCl(g) + H₂O(g) → *Zr–Cl + H₂O(g) + H₂O(g)", "notation": "A star marks an atom that is bound to the rest of the solid, a dot a dangling bond, and (g) one molecule or atom in the gas.", "surface": "hydroxylated monoclinic ZrO₂(-111), with 2.3 terminal OH, 2.3 bridging OH and 2.3 H₂O per nm².", "molecules": ["HCl, hydrogen chloride", "H₂O, water"], "series": [{"series": "A molecule parts over two of the surface's atoms (the proton's relay: H₂O; the surface: hydroxylated monoclinic ZrO₂(-111), with 2.3 terminal OH, 2.3 bridging OH and 2.3 H₂O per nm²; the atoms to which its halves are drawn: Zr and OH)", "what_changes": "the etchant", "here": "HCl"}, {"series": "A molecule parts over two of the surface's atoms (the etchant: HCl; the surface: hydroxylated monoclinic ZrO₂(-111), with 2.3 terminal OH, 2.3 bridging OH and 2.3 H₂O per nm²; the atoms to which its halves are drawn: Zr and OH)", "what_changes": "the proton's relay", "here": "H₂O"}, {"series": "A molecule parts over two of the surface's atoms (the etchant: HCl; the proton's relay: H₂O; the atoms to which its halves are drawn: a cation and OH)", "what_changes": "the surface and its site", "here": "hydroxylated monoclinic ZrO₂(-111), with 2.3 terminal OH, 2.3 bridging OH and 2.3 H₂O per nm²; Zr and OH"}], "method": {"slab": "The slab was cut from the bulk crystal, with 3 trilayers, of which the lowest is held. Water was partly split on it, at places that were sought with the learned potential PET-MAD and ranked in r²SCAN+rVV10. Its back has the same ending, which is held too. For this record DFT relaxed all but the 54 held atoms of the slab's 144 (Zr₃₆H₂₄O₈₄), in a periodic cell of 11.97 by 12.18 Å at 114° (1.33 nm²) that is 27.5 Å high. The cell's sides and the held atoms' places were set beforehand, with our DFT code, another plane-wave PAW code.", "dft": "Plane-wave PAW DFT in VASP 6.6.1, with a cutoff of 500 eV, the Γ point alone, Gaussian smearing of 0.01 eV and a dipole correction. Each gas is one molecule in a box, at the same cutoff. The PAW datasets are VASP's Cl_h, H_GW, O_GW_new and Zr_sv_GW, whose projectors are applied in real space on slabs. Structures were converged on r²SCAN+rVV10's own forces, to 0.03 eV/Å unless a doubt says otherwise, by our optimiser, in which a learned potential only chooses the next point. Each energy is then a single point from a fresh start, with its total moment held at a whole number. Where a closed shell on a slab had orbitals that polarise easily, or a narrow gap, a start with opposed moments was tried too, and a triplet if that won, if the gap was narrow or, in r²SCAN+rVV10, if one atom had filled and empty levels close together. A molecule with a small gap was tried at other total moments. Other methods began from r²SCAN+rVV10's moments, and on a slab kept an open shell's total. The lowest state is given, and that search can miss a lower one. The values in HSE06-D3(BJ), rev-vdW-DF2 and RPBE are such single points on r²SCAN+rVV10's structures, and not those methods' own minima or saddles. RPBE has no dispersion term, so can put a state that dispersion binds, as it does a large adsorbed molecule, far too high. Short launches in RPBE start each run, seed its spins, and print the charges of r²SCAN+rVV10's orbitals, which they then hold still. Their energies and forces, of which VASP can warn, aren't used. HSE06's exact exchange is on VASP's coarser grid (PRECFOCK = Fast), which by an estimate puts about 1% of such cases off by 0.02 to 0.05 eV, or over 10% of a small value.", "search": "Paths were searched with the potential PET-MAD (PET-MAD-S 1.6, learned from r²SCAN without spin), with D3(BJ) added. From 5 choices of reacting atoms it relaxed 162 poses with the bonds half made, tried to climb from 29 of them to saddles, and drove the bonds from 16 other starts, and found 20 paths, repeats included. The choices were of these sorts: over two bonded atoms; over two atoms that aren't bonded. One of the lowest paths was then tried in DFT. A lower path, or another reaction altogether, may exist. Any barrier between the gas and the path's start wasn't searched for in DFT. Beside those counts, a second search from 40 new starts, with another learned potential, offered DFT two further paths. The lowest product was also sought by a second search, from new starts.", "zero_point_terms": "They are harmonic, from the vibrations of 16 atoms at and around the reacting bonds, with all the others held. DFT's are from central differences of 0.03 Å, which soften the turning of an X–H, so that a free H₂'s or HF's reads up to about 200i cm⁻¹. "}, "known_errors": ["This sort of step hasn't been checked against measurements. Where 17 saddles from the same search were set against experiments, mostly for small molecules on silicon and metals, r²SCAN+rVV10's energy from the gas was off by 0.38 eV on average (70% of their mean size), and too low in 16. These checks, and any counts of repeated searches, are from calculations in our DFT code, another code. The quickest 26 of 28 steps that were searched afresh in both codes had the same sort of outcome, though in one a search found only a part of the path. Their r²SCAN+rVV10 barriers and other energies differed by a mean 0.018 eV (under 2%), and by at most 0.05 eV but for two reaction energies (0.13 and 0.28 eV), whose searches probably found different products. The other 2 weren't compared.", "In a random 44 steps with a whole barrier, a harder search from another seed moved that by a mean 0.04 eV (3%), and lowered no highest saddle by over 0.05 eV, but in two it found only a barrier 0.3 or 0.5 eV (5 or 48%) higher. Of eight with a partial or stray path, it lowered one by 1.05 eV (75% of those barriers' mean). Of 11 with no barrier, it gave a saddle in one. ", "Energies are electronic ones, extrapolated to no smearing, with no zero-point, thermal or entropy terms and no spin–orbit coupling. They hold for this slab and coverage, and the slab's size wasn't varied for this case."], "reacting_bonds": {"mechanism_searched": "The molecule's Cl goes to Zr. Its H goes to OH, which leaves as H₂O. The proton goes by way of H₂O, which takes it and gives up one of its own.", "site_and_mechanism": "over two atoms that aren't bonded", "bonds_to_form": ["Zr115–Cl145", "O147–H146", "O131–H148"], "bonds_to_break": ["Cl145–H146", "O147–H148"], "bonds_free_to_break_or_stay": ["O131–Zr105"]}, "outcome": "No barrier was found along this path. DFT followed it downhill to the reacted state. It starts 0.58 eV below the reactants apart, with the gas's nearest atom 2.3 Å from one of the surface's. The gas can also stay whole, as the adsorbed complex, and the barrier from that is unknown. The step's largest rise is from the path's end to the products apart.", "values": [{"quantity": "barrier from the path's start to its end", "definition": "No saddle was found, in r²SCAN+rVV10. The other methods didn't test that.", "eV": {"r²SCAN+rVV10": 0.0}}, {"quantity": "largest rise", "definition": "Each method's own largest rise from one state to a later one, between the reactants and the products, among the states that it calculated. In r²SCAN+rVV10 it's from the path's end to the products apart.", "eV": {"r²SCAN+rVV10": 1.65, "HSE06-D3(BJ)": 1.54, "rev-vdW-DF2": 1.47, "RPBE": 0.54}, "agreement": "The slab's 3 methods with dispersion span 0.18 eV, or 11% of r²SCAN+rVV10's value.", "zero_point_term_to_add_eV": {"r²SCAN+rVV10": -0.21}}, {"quantity": "adsorption energy", "definition": "The energy of the adsorbed complex less that of the reactants apart. It's negative where the gas binds, before it reacts. Only places near the reacting sites were searched.", "eV": {"r²SCAN+rVV10": -1.45, "HSE06-D3(BJ)": -1.35, "rev-vdW-DF2": -1.25, "RPBE": -0.22}, "agreement": "The slab's 3 methods with dispersion agree on the sign, and span 0.20 eV, or 14% of r²SCAN+rVV10's value. RPBE, without dispersion, has the same sign as r²SCAN+rVV10.", "zero_point_term_to_add_eV": {"r²SCAN+rVV10": 0.16}}, {"quantity": "reaction energy", "definition": "The energy of the products apart less that of the reactants apart. It's negative where the step releases energy. The surface after was relaxed from this path's end, and may not be in its lowest form.", "eV": {"r²SCAN+rVV10": -0.42, "HSE06-D3(BJ)": -0.55, "rev-vdW-DF2": -0.37, "RPBE": -0.46}, "agreement": "The slab's 3 methods with dispersion agree on the sign, and span 0.18 eV, or 43% of r²SCAN+rVV10's value. RPBE, without dispersion, has the same sign as r²SCAN+rVV10.", "zero_point_term_to_add_eV": {"r²SCAN+rVV10": 0.03}}, {"quantity": "reaction energy to the lowest product found", "definition": "The same equation's energy, to the lowest product of a separate search over sites and conformers, which a learned potential proposed and DFT relaxed. No path to that product was calculated. This case's series take this value. Its route or site: over two bonded atoms. In it Zr103 is bonded to O109, O97, O107, O118, O94, O86 and Cl145; Cl145 is bonded to Zr103.", "eV": {"r²SCAN+rVV10": -0.49, "HSE06-D3(BJ)": -0.61, "rev-vdW-DF2": -0.44, "RPBE": -0.41}, "agreement": "The slab's 3 methods with dispersion agree on the sign, and span 0.17 eV, or 35% of r²SCAN+rVV10's value. RPBE, without dispersion, has the same sign as r²SCAN+rVV10."}, {"quantity": "reaction energy before anything leaves", "definition": "The energy of the path's end less that of the reactants apart.", "eV": {"r²SCAN+rVV10": -2.06, "HSE06-D3(BJ)": -2.09, "rev-vdW-DF2": -1.84, "RPBE": -0.99}, "agreement": "The slab's 3 methods with dispersion agree on the sign, and span 0.25 eV, or 12% of r²SCAN+rVV10's value. RPBE, without dispersion, has the same sign as r²SCAN+rVV10.", "zero_point_term_to_add_eV": {"r²SCAN+rVV10": 0.24}}, {"quantity": "desorption energy of what leaves", "definition": "The energy of the products apart less that of the path's end. It includes the surface's relaxation afterwards, and no barrier to it was searched for.", "eV": {"r²SCAN+rVV10": 1.65, "HSE06-D3(BJ)": 1.54, "rev-vdW-DF2": 1.47, "RPBE": 0.54}, "agreement": "The slab's 3 methods with dispersion agree on the sign, and span 0.18 eV, or 11% of r²SCAN+rVV10's value. RPBE, without dispersion, has the same sign as r²SCAN+rVV10.", "zero_point_term_to_add_eV": {"r²SCAN+rVV10": -0.21}}], "states": {"about": "All of these are r²SCAN+rVV10's, unless a key names another method. An atom's number is its place in the cell, and a bonded neighbour is any atom within about 1.3 times the sum of the covalent radii, which at a saddle can be a mere contact. Energies count from the surface before the step, with any arriving gas far away. Stiff vibrations are the harmonic ones above 1300 cm⁻¹, of the atoms around the reacting bonds alone. A slab's gap and edges are those of the whole thin slab at its k-points, surface states and underside included, so they aren't the material's own. Where a molecule has no bound empty level, its LUMO is a state of its box. The dipole is the whole cell's, and is positive where its positive end is on top. Bader's charges are from VASP's smooth valence density, in basins that critic2 found, and in tests lay up to 0.23 e from those of our DFT code (about 6% of Si's, and 10% of H's). ", "in_order": [{"state": "the surface before the step", "is": "a minimum", "lengths_Å": {"O131–Zr105": 2.11}, "stiff_vibrations_per_cm": [3546, 3795], "bonded_neighbours_Å": {"Zr105": "O110 2.08, O131 2.11, O99 2.13, O108 2.17, O120 2.19, O96 2.19, O87 2.28", "Zr115": "O91 2.00, O110 2.06, O94 2.13, O118 2.17, O125 2.18, O121 2.19", "O131": "H142 0.96, Zr105 2.11"}, "bader_charges_e": {"Zr105": 2.68, "Zr115": 2.67, "O131": -1.33}, "gap_eV": {"r²SCAN+rVV10": 4.48, "HSE06-D3(BJ)": 5.58}, "band_edges_from_the_vacuum_eV": {"r²SCAN+rVV10": {"highest_filled": -6.65, "lowest_empty": -2.17}, "HSE06-D3(BJ)": {"highest_filled": -7.37, "lowest_empty": -1.79}}, "dipole_e_Å": -0.01}, {"state": "the first arriving gas", "is": "a molecule of HCl", "lengths_Å": {"Cl145–H146": 1.28}, "stiff_vibrations_per_cm": [2979], "bonded_neighbours_Å": {"Cl145": "H146 1.28", "H146": "Cl145 1.28"}, "bader_charges_e": {"Cl145": -0.3, "H146": 0.3}, "homo_lumo_gap_eV": {"r²SCAN+rVV10": 7.79, "HSE06-D3(BJ)": 8.3}}, {"state": "the second arriving gas", "is": "a molecule of H₂O", "lengths_Å": {"O147–H148": 0.96}, "stiff_vibrations_per_cm": [1629, 3778, 3882], "bonded_neighbours_Å": {"O147": "H148 0.96, H149 0.96", "H148": "O147 0.96"}, "bader_charges_e": {"O147": -1.25, "H148": 0.62}, "homo_lumo_gap_eV": {"r²SCAN+rVV10": 7.19, "HSE06-D3(BJ)": 7.95}}, {"state": "the adsorbed complex", "is": "a minimum off the path, the lowest that was found with the gas whole, which may lie at another site", "energy_eV": -1.45, "lengths_Å": {"O147–H146": 3.67, "Cl145–H146": 1.35, "O147–H148": 0.96, "O147–Zr115": 2.3, "H146–O134": 1.6}, "stiff_vibrations_per_cm": [1676, 2050, 2853, 3741, 3777, 3821], "bonded_neighbours_Å": {"Zr115": "O110 2.05, O91 2.06, O94 2.14, O121 2.19, O118 2.24, O125 2.25, O147 2.30", "O134": "H140 0.98, H138 1.06, Zr113 2.37", "Cl145": "H146 1.35", "H146": "Cl145 1.35", "O147": "H148 0.96, H149 1.01, Zr115 2.30", "H148": "O147 0.96"}, "bader_charges_e": {"Zr115": 2.7, "O134": -1.34, "Cl145": -0.49, "H146": 0.45, "O147": -1.31, "H148": 0.64, "sum over the atoms from the gas": -0.03}, "gap_eV": {"r²SCAN+rVV10": 4.46, "HSE06-D3(BJ)": 5.56}, "dipole_e_Å": 0.01, "other_bonds_since_the_reactants": "Zr115–O147 formed"}, {"state": "the path's start", "is": "no minimum, but the point from which DFT's free relaxation began, as the potential's search placed it", "energy_eV": -0.58, "lengths_Å": {"Zr115–Cl145": 5.12, "O147–H146": 1.67, "O131–H148": 2.35, "Cl145–H146": 1.33, "O147–H148": 0.97, "O131–Zr105": 2.16}}, {"state": "the path's end", "is": "a minimum", "energy_eV": -2.06, "lengths_Å": {"Zr115–Cl145": 2.64, "O147–H146": 0.99, "O131–H148": 1.0, "Cl145–H146": 2.02, "O147–H148": 1.65, "O131–Zr105": 2.37}, "stiff_vibrations_per_cm": [1601, 1651, 3119, 3234, 3511, 3680, 3834], "bonded_neighbours_Å": {"Zr105": "O110 2.05, O99 2.11, O108 2.15, O87 2.17, O96 2.19, O120 2.20, O131 2.37", "Zr115": "O91 2.09, O110 2.11, O94 2.18, O118 2.19, O121 2.20, O125 2.20, Cl145 2.64", "O131": "H142 0.98, H148 1.00, Zr105 2.37", "Cl145": "Zr115 2.64", "H146": "O147 0.99", "O147": "H149 0.96, H146 0.99", "H148": "O131 1.00"}, "bader_charges_e": {"Zr105": 2.67, "Zr115": 2.68, "O131": -1.38, "Cl145": -0.73, "H146": 0.67, "O147": -1.33, "H148": 0.7}, "gap_eV": {"r²SCAN+rVV10": 4.44, "HSE06-D3(BJ)": 5.51}, "dipole_e_Å": 0.16}, {"state": "the surface after the step", "is": "a minimum", "lengths_Å": {"Zr115–Cl145": 2.6}, "stiff_vibrations_per_cm": [3830], "bonded_neighbours_Å": {"Zr105": "O110 2.03, O87 2.10, O120 2.10, O99 2.12, O108 2.16, O96 2.18", "Zr115": "O91 2.09, O110 2.13, O118 2.18, O121 2.18, O94 2.20, O125 2.21, Cl145 2.60", "Cl145": "Zr115 2.60"}, "bader_charges_e": {"Zr105": 2.63, "Zr115": 2.68, "Cl145": -0.74}, "gap_eV": {"r²SCAN+rVV10": 4.44, "HSE06-D3(BJ)": 5.49}, "band_edges_from_the_vacuum_eV": {"r²SCAN+rVV10": {"highest_filled": -6.85, "lowest_empty": -2.41}, "HSE06-D3(BJ)": {"highest_filled": -7.53, "lowest_empty": -2.03}}, "dipole_e_Å": -0.18}, {"state": "the first leaving gas", "is": "a molecule of H₂O", "lengths_Å": {"O131–H148": 0.96}, "stiff_vibrations_per_cm": [1636, 3782, 3886], "bonded_neighbours_Å": {"O131": "H142 0.96, H148 0.96", "H148": "O131 0.96"}, "bader_charges_e": {"O131": -1.24, "H148": 0.62}, "homo_lumo_gap_eV": {"r²SCAN+rVV10": 7.2, "HSE06-D3(BJ)": 7.96}}, {"state": "the second leaving gas", "is": "a molecule of H₂O", "lengths_Å": {"O147–H146": 0.96}, "stiff_vibrations_per_cm": [1637, 3781, 3885], "bonded_neighbours_Å": {"H146": "O147 0.96", "O147": "H149 0.96, H146 0.96"}, "bader_charges_e": {"H146": 0.61, "O147": -1.24}, "homo_lumo_gap_eV": {"r²SCAN+rVV10": 7.2, "HSE06-D3(BJ)": 7.96}}]}, "structures": {"about": "Positions in Å of the reacting groups and the atoms that hold them, with the vacuum along +z. The minima and saddles are r²SCAN+rVV10's. The slab is periodic in its plane, so two bonded atoms may be printed a cell apart.", "the path's start": "O87 -3.99 9.40 12.63; O91 -5.89 6.42 13.69; O94 -8.70 7.32 14.01; O96 -2.39 11.01 14.01; O99 -3.18 7.46 14.25; Zr105 -3.63 9.43 14.89; O108 -4.72 11.30 14.96; O110 -5.62 8.89 15.01; Zr115 -6.92 7.28 15.18; O118 -7.90 5.39 15.55; O120 -1.59 9.10 15.59; O121 -8.03 9.10 15.70; O125 -5.24 6.42 16.27; O131 -3.93 9.12 17.00; H142 -3.05 9.15 17.39; Cl145 -6.41 6.14 20.14; H146 -5.70 7.26 20.15; O147 -4.81 8.68 20.16; H148 -4.46 8.80 19.27; H149 -4.05 8.61 20.75", "the path's end": "O87 -4.00 9.41 12.65; O91 -5.88 6.48 13.74; O94 -8.69 7.34 14.05; O96 -2.38 11.02 13.98; O99 -3.16 7.46 14.23; Zr105 -3.65 9.44 14.79; O108 -4.72 11.29 14.93; O110 -5.58 8.90 15.20; Zr115 -6.94 7.30 15.35; O118 -7.90 5.32 15.42; O120 -1.64 9.11 15.61; O121 -8.03 9.19 15.64; O125 -5.18 6.30 16.22; O131 -3.65 9.44 17.16; H142 -2.68 9.28 17.18; Cl145 -7.59 7.19 17.90; H146 -5.73 7.51 18.62; O147 -4.74 7.56 18.67; H148 -4.07 8.73 17.72; H149 -4.48 7.41 19.58"}, "run_times": ["search for the step's paths with the learned potential PET-MAD and D3(BJ) (149 atoms): 6,816 s on 16 vCPUs (AMD EPYC).", "starts for a second search with the learned potential PET-MAD and D3(BJ) (149 atoms): 492 s on 8 vCPUs (AMD EPYC).", "searches for saddles and their ends with a learned potential, and not DFT (149 atoms): 75 s on one shared H100.", "single points on a second search's paths with the learned potential PET-MAD and D3(BJ) (149 atoms): 255 s on 4 vCPUs (Intel Xeon).", "r²SCAN+rVV10 relaxation in VASP, with the learned potential PET-MAD choosing the steps, 14 runs (143 to 149 atoms): 454 to 1,257 s each on 32 vCPUs (AMD EPYC, Intel Xeon).", "r²SCAN+rVV10 single point in VASP, after a rough start in RPBE, 16 runs (143 to 149 atoms): 356 to 776 s each on 32 vCPUs (AMD EPYC, Intel Xeon).", "r²SCAN+rVV10 relaxation of a molecule in VASP, with the learned potential PET-MAD choosing the steps, 4 runs (2 to 3 atoms): 57 to 109 s each on 8 vCPUs (AMD EPYC).", "r²SCAN+rVV10 single point of a molecule in VASP, after a rough start in RPBE, 4 runs (2 to 3 atoms): 91 to 105 s each on 8 vCPUs (AMD EPYC).", "r²SCAN+rVV10 search for saddles and their ends in VASP, with the learned potential PET-MAD choosing the steps (149 atoms): 3,244 s on 32 vCPUs (Intel Xeon).", "search for the lowest product with the learned potential PET-MAD and D3(BJ), 2 runs (146 to 149 atoms): 457 to 484 s each on 16 vCPUs (AMD EPYC, Intel Xeon).", "first guesses at the step's saddles with the learned potential PET-MAD and D3(BJ) (146 atoms): 477 s on 16 vCPUs (AMD EPYC).", "relaxations with a learned potential, and not DFT (143 atoms): 21 s on one shared H100.", "checks of the proposed structures with the learned potential PET-MAD and D3(BJ) (146 atoms): 55 s on 8 vCPUs (AMD EPYC).", "relaxations with the learned potential PET-MAD and D3(BJ) (143 atoms): 61 s on 8 vCPUs (AMD EPYC).", "rev-vdW-DF2 single point in VASP, after a rough start in RPBE, 5 runs (143 to 149 atoms): 306 to 581 s each on 16 vCPUs (AMD EPYC, Intel Xeon).", "RPBE single point in VASP, after a rough start in RPBE, 5 runs (143 to 149 atoms): 275 to 498 s each on 16 vCPUs (AMD EPYC, Intel Xeon).", "HSE06-D3(BJ) single point in VASP, after a rough start in RPBE, 5 runs (143 to 149 atoms): 937 to 1,831 s each on 32 vCPUs (AMD EPYC, Intel Xeon).", "rev-vdW-DF2 single point of a molecule in VASP, after a rough start in RPBE, 4 runs (2 to 3 atoms): 38 to 48 s each on 8 vCPUs (AMD EPYC, Intel Xeon).", "RPBE single point of a molecule in VASP, after a rough start in RPBE, 4 runs (2 to 3 atoms): 16 to 26 s each on 8 vCPUs (AMD EPYC, Intel Xeon).", "HSE06-D3(BJ) single point of a molecule in VASP, after a rough start in RPBE, 4 runs (2 to 3 atoms): 25 to 37 s each on 8 vCPUs (AMD EPYC, Intel Xeon).", "r²SCAN+rVV10 force constants by finite differences in VASP, 4 runs (143 to 149 atoms): 8,551 to 17,551 s each on 32 vCPUs (AMD EPYC, Intel Xeon).", "r²SCAN+rVV10 force constants by finite differences in VASP, 4 runs (2 to 3 atoms): 359 to 445 s each on 8 vCPUs (AMD EPYC, Intel Xeon)."]}